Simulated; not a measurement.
{"formula": "HfZrCo", "space_group": "Fmmm", "property": "orbital make-up of the electronic states", "method": {"name": "r²SCAN, with Löwdin's projections of the states", "program": "our DFT code", "known_error": "In our tests on 61 crystals, our DFT code and VASP agreed within 0.05 eV on a centre and 1 point on a share nine times in ten, but another choice of orbitals often changes a share by 10 to 60% of itself, and typically moves a centre by 0.1 eV, or by 0.3 for an early metal's d and 0.7 for a metal's p."}, "notes": ["Our DFT code projects the states on free atoms' orbitals, made orthogonal by Löwdin's method, and our own script averages over energy, so counts and shares are approximate.", "A shell's centre is the mean energy of the middle 80% of its filled states, over all its element's atoms, and its marks are the means around their 10% and 90% points. Its count includes its share of the bonds, so a formally empty shell has one too.", "Energies are from the Fermi level, and states are counted down to −12 eV, or −17 for Hf 5d and Zr 4d. A shell may have gaps between its marks, so its centre is a mean and needn't be a level. Weight in a distant band can pull a mark far out, and the centre too.", "Densities of states are of both spins, and are converged to about 5%, except beside narrow peaks and in dips. Those at the Fermi level are averaged over about 0.1 eV, so beside a steep edge they take in its tail.", "The rest of the states lies in shells that aren't named, such as most elements' outer s, or in no orbital, as between the atoms. Most metals' empty p shells aren't projected on, so their neighbours' counts and shares take in part of that weight.", "These states are calculated without spin–orbit coupling, which would split Hf 5d.", "The remaining notes are on the crystal's structure and ground state.", "r²SCAN puts the magnetic metals Cr, Fe and Co too low in energy beside many of their compounds, so one that has been made can seem unstable, most of all where that element is among its competing phases.", "r²SCAN can give a metal moments that are too large, or that the real one lacks, and can choose the wrong order."], "values": {"filled_shells": {"Hf 5d": {"electrons_per_atom": 3.1, "centre_eV": -1.86, "lower_mark_eV": -3.7, "upper_mark_eV": -0.4}, "Zr 4d": {"electrons_per_atom": 3.1, "centre_eV": -1.82, "lower_mark_eV": -3.8, "upper_mark_eV": -0.4}, "Co 3d": {"electrons_per_atom": 7.8, "centre_eV": -2.15, "lower_mark_eV": -3.3, "upper_mark_eV": -1.1}}, "states_at_the_fermi_level_per_eV_per_atom": 0.74, "mean_states_per_eV_per_atom_in_ranges_from_the_fermi_level": {"−1.5 to 0 eV": 1.15, "−0.3 to 0 eV": 0.75, "0 to 0.3 eV": 0.85, "0 to 1.5 eV": 1.11}, "shares_at_the_fermi_level_percent": {"Hf 5d": 31, "Zr 4d": 31, "Co 3d": 22, "the rest": 15}, "states_at_the_fermi_level_per_eV_per_atom_of_its_element": {"Hf 5d": 0.7, "Zr 4d": 0.7, "Co 3d": 0.49}}, "structure": {"cell": {"a": 5.561, "b": 8.815, "c": 8.943}, "sites": [["Hf", "8i", 0, 0, 0.1758], ["Zr", "8h", 0, 0.3249, 0], ["Co", "8f", 0.25, 0.25, 0.25]], "relaxed_in": "r²SCAN", "starting_structure": "a calculated one from the Open Quantum Materials Database"}, "ground_state": {"method": "r²SCAN", "program": "our DFT code", "energy_above_hull_meV_per_atom": 87, "magnetic_order": "antiferromagnetic"}, "notes_on_the_results": {"notes": ["Within 1.5 eV of the Fermi level the density of states, per eV and atom and averaged over about 0.1 eV, is highest (2.06) at −1.45 eV. Within 1.5 eV of the Fermi level it is lowest (0.70) at +1.40 eV."]}, "run_times": {"this_property": ["Our DFT code, r²SCAN single point with density of states (12 atoms, 256 k-points, 1,568-point k-mesh for the density of states, spin-polarised): 75 s on 16 vCPUs (AMD EPYC)."]}}